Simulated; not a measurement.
{"formula": "C4H8N6O2", "space_group": "P2_1/c", "property": "relaxed structure and formation energy", "method": {"name": "r²SCAN+rVV10", "program": "dft", "known_error": "On molecular and organic crystals with hydrogen in our tests, none with a Hubbard U, it put 14 formation energies 0.1 eV per atom below their measured enthalpies, and made volumes 5% too small, on average. Its competing phases and elements may have used any of our builds. Put on one zero, their energies agreed within 0.13 meV per atom in nine of ten, but about one magnetic run in fifty ended in another state."}, "notes": ["The hull is built from a list of measured and predicted phases of these elements, in the same method. Most of those were relaxed by a learned potential and then loosely by DFT, which in a few left the potential's cell as it was.", "The formation energy leaves out zero-point energy, which matters with so much hydrogen, and in our tests those of compounds rich in N–H bonds lay 0.06 to 0.19 eV per atom below their measured enthalpies.", "The cohesive energy is relative to free atoms, and not to free molecules.", "The groups are judged by their atoms' distances, and leave out bonds to metals.", "A label such as C1 counts that element's sites, in the structure's order.", "The formation energy is relative to graphite, H₂ molecules, O₂ molecules and N₂ molecules.", "In a crystal of molecules, the gap in r²SCAN+rVV10 was typically 35 to 45% narrower than by G₀W₀ in our tests."], "caution": "Some of these results are doubtful; see the notes after them.", "values": {"formation_energy_eV_per_atom": -0.424, "energy_above_hull_meV_per_atom": 40, "cohesive_energy_eV_per_atom": 4.62, "band_gap_eV": 4.66, "gap_is_direct": true, "least_direct_gap_eV": 4.66, "density_g_per_cm3": 1.72, "volume_Å3_per_atom": 8.3, "magnetic_order": "none", "covalent_groups_of_non_metals_per_formula_unit": {"CHO2": 1, "C3H7N6": 1}, "dimensions_of_bonding": 0, "is_polar": false, "nearest_neighbours_Å": {"H–N": 1.01, "C–H": 1.11, "C–O": 1.25, "C–N": 1.31}, "neighbours": {"C1": "1 H at 1.11 Å and 2 O at 1.25 and 1.26 Å (O–C–O 127°)", "C2, C3 and C4": "3 N at 1.31 to 1.37 Å", "H1 and H6": "1 N at 1.03 to 1.06 Å, facing 1 O at 1.67 to 1.74 Å (N–H···O 171 to 173°)", "H2": "1 C at 1.11 Å", "H3 and H5": "1 N at 1.01 to 1.02 Å, facing 1 O at 2.01 to 2.06 Å (N–H···O 144 to 153°)", "H4": "1 N at 1.03 Å, facing 1 N at 1.85 Å (N–H···N 174°)", "H7": "1 N at 1.02 Å, facing 1 N at 2.11 Å (N–H···N 178°)", "H8": "1 N at 1.02 Å, facing 1 O at 1.84 Å (N–H···O 170°)", "O1 and O2": "1 C at 1.25 to 1.26 Å", "N1 and N5": "2 C at 1.33 to 1.35 Å (116 to 117° apart)", "N2": "1 H at 1.06 Å and 2 C at 1.36 and 1.37 Å (C–N–C 119°)", "N3, N4 and N6": "2 H at 1.01 to 1.03 Å (118 to 120° apart) and 1 C at 1.31 to 1.33 Å"}, "lowest_mixture_of_other_formulas": [{"formula": "NH4CH2O2N", "space_group": "Ibam", "share_of_atoms": 0.55, "formation_energy_eV_per_atom": -0.731, "structure_is_from": "the Materials Project"}, {"formula": "C3H6N6", "space_group": "P2_1/c", "share_of_atoms": 0.25, "formation_energy_eV_per_atom": -0.23}, {"formula": "N2", "space_group": "P4_2/mnm", "share_of_atoms": 0.1, "formation_energy_eV_per_atom": -0.047, "structure_is_from": "the Materials Project"}, {"formula": "C", "share_of_atoms": 0.1}], "energy_above_that_mixture_meV_per_atom": 40}, "measured": ["Measured at 295 K: a = 3.957 Å, b = 15.798 Å, c = 11.852 Å and β = 105.31° (Acta Crystallographica E, 2005; COD 2206071). The relaxed volume is 7.1% smaller. In the measured cell, the relaxed fractional coordinates put every atom but H within 0.11 Å of its measured place, and every H within 0.32 Å. A measured place of H is often rough, above all where it was found with X-rays, which hardly see H and put it too near the atom that it is bonded to.", "Measured: volume 8.23 Å³/atom (293 K, diffraction).", "Measured: volume 8.93 Å³/atom (295 K, diffraction)."], "structure": {"cell": {"a": 3.68, "b": 15.89, "c": 11.669, "beta": 103.31}, "sites": [["C", "4e", 0.055, 0.0299, 0.2638], ["C", "4e", 0.0742, 0.6891, 0.0146], ["C", "4e", 0.2543, 0.1916, 0.0491], ["C", "4e", 0.3351, 0.1953, 0.672], ["H", "4e", -0.0098, 0.0912, 0.6092], ["H", "4e", 0.1494, 0.0931, 0.2437], ["H", "4e", 0.2095, 0.0847, 0.9509], ["H", "4e", 0.3143, 0.6848, 0.6657], ["H", "4e", 0.4036, 0.5866, 0.0804], ["H", "4e", 0.4037, 0.0952, 0.7824], ["H", "4e", 0.4116, 0.6722, 0.1754], ["H", "4e", 0.5129, 0.0771, 0.0897], ["O", "4e", 0.2081, 0.5021, 0.8612], ["O", "4e", 0.2017, 0.498, 0.3146], ["N", "4e", -0.0135, 0.7672, 0.0378], ["N", "4e", 0.0814, 0.1513, 0.5893], ["N", "4e", 0.33, 0.1121, 0.0287], ["N", "4e", 0.3211, 0.6464, 0.094], ["N", "4e", 0.4228, 0.2251, 0.1544], ["N", "4e", 0.4928, 0.1551, 0.7691]], "relaxed_in": "r²SCAN+rVV10", "before_relaxation": {"source": "a measured one from the Crystallography Open Database", "space_group": "P2_1/c", "cell": {"a": 3.957, "b": 15.798, "c": 11.852, "beta": 105.31}, "sites": [["C", "4e", 0.0432, 0.0308, 0.2645], ["C", "4e", 0.0856, 0.6896, 0.0106], ["C", "4e", 0.2447, 0.193, 0.0498], ["C", "4e", 0.3262, 0.1939, 0.6724], ["H", "4e", 0.0135, 0.1006, 0.6062], ["H", "4e", 0.1278, 0.0831, 0.2485], ["H", "4e", 0.221, 0.0906, 0.9634], ["H", "4e", 0.3569, 0.6781, 0.6785], ["H", "4e", 0.3884, 0.5972, 0.0711], ["H", "4e", 0.4226, 0.1022, 0.7792], ["H", "4e", 0.4377, 0.6707, 0.1526], ["H", "4e", 0.4763, 0.0866, 0.0808], ["O", "4e", 0.1875, 0.5002, 0.8616], ["O", "4e", 0.2005, 0.5006, 0.314], ["N", "4e", 0.0004, 0.7672, 0.0353], ["N", "4e", 0.0723, 0.1511, 0.592], ["N", "4e", 0.3231, 0.1142, 0.0289], ["N", "4e", 0.3327, 0.6476, 0.087], ["N", "4e", 0.4132, 0.2271, 0.1542], ["N", "4e", 0.4819, 0.1534, 0.7688]]}}, "notes_on_the_results": {"notes": ["DFT reaches this structure both by itself and after a learned potential has taken the relaxation's first steps. No distortion of lower symmetry was looked for, except any that an order of spins or orbitals brings, so the crystal may be unstable against one.", "Its volume ends 7% smaller and its cell's a ends 7% shorter than in the measured structure from which it began. The calculation leaves out thermal and zero-point expansion.", "The strongest bonds, judged by their lengths, form separate C₃H₇N₆ and HCO₂ groups, and the shortest contact between those is H–O at 1.67 Å. Between atoms other than H it is O–N at 2.72 Å.", "Another structure of this formula, a measured one (COD 2004269) in space group P2_1/c too, made of separate C₄H₈O₂N₆ molecules, lies 16 meV per atom above the crystal.", "No moments survive from a start with parallel spins.", "The band gap is direct, at Γ."]}, "run_times": {"relaxation_and_ground_state": ["The learned potential PET-MAD, first guess at the structure, which DFT may not use (80 atoms): 56 s on 4 vCPUs (AMD EPYC).", "r²SCAN+rVV10 single point, 2 runs (80 atoms, 12 k-points, spin-polarised): 21 to 24 s each on 16 vCPUs (Intel Xeon).", "r²SCAN+rVV10 relaxation, 5 runs (80 atoms): from 16 s (16 k-points, 2 steps) to 65 s (12 k-points, 14 steps) on 16 vCPUs (Intel Xeon), summing to 3.3 min.", "r²SCAN+rVV10 single point with band energies, 2 runs (80 atoms, 16 k-points): 23 s (bands at 5 k-points) and 41 s (bands at 57 k-points) on 16 vCPUs (Intel Xeon).", "Together these used 85 vCPU-minutes."]}}